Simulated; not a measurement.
{"formula": "CrMnSi2", "space_group": "P2_1", "property": "electric field gradients and quadrupole couplings", "method": {"name": "r²SCAN", "program": "dft", "known_error": "In our tests on 74 crystals, none a known magnet or with a U, 83 quadrupole couplings lay typically 10% from the measured ones, but small ones can be far off, and in four salts with nearly degenerate d orbitals Fe's Mössbauer splittings were mostly 1.6 to 3 times too large."}, "notes": ["The gradients are for atoms at rest. Vzz is the tensor's principal value of largest size. A coupling is the size of eQVzz/h, for the isotope's tabulated quadrupole moment Q (Stone, IAEA, INDC(NDS)-0833, 2021). A site's number counts its element's sites in the structure's order.", "The gradients are those of the magnetic state, whose order, uneven filling of the orbitals or slight distortion can give a site a gradient or an asymmetry that the structure's symmetry forbids. Where it makes a site's atoms differ, the largest is given. An NQR line leaves out the hyperfine field of that order, which would split it.", "The remaining notes are on the crystal's structure and ground state.", "r²SCAN puts the magnetic metals Cr, Fe and Co too low in energy beside many of their compounds, so one that has been made can seem unstable, most of all where that element is among its competing phases.", "r²SCAN can give a metal moments that are too large, or that the real one lacks, and can choose the wrong order."], "caution": "Some of these results are doubtful; see the notes after them.", "values": {"sites": {"Cr": {"Vzz_1e21_V_per_m2": 2.41, "asymmetry": 0.23, "isotope": "53Cr", "quadrupole_coupling_size_MHz": 8.74, "highest_NQR_line_MHz": 4.41}, "Mn": {"Vzz_1e21_V_per_m2": 2.4, "asymmetry": 0.37, "Vzz_axis": "at 14° to its shortest bond (to Si)", "isotope": "55Mn", "quadrupole_coupling_size_MHz": 19.1, "highest_NQR_line_MHz": 5.6}, "Si1": {"Vzz_1e21_V_per_m2": -3.78, "asymmetry": 0.24}, "Si2": {"Vzz_1e21_V_per_m2": -3.2, "asymmetry": 0.32}}}, "structure": {"cell": {"a": 4.563, "b": 4.567, "c": 4.565, "beta": 90.22}, "sites": [["Cr", "2a", 0.1392, 0, 0.1136], ["Mn", "2a", 0.3647, 0.726, 0.6123], ["Si", "2a", 0.1547, 0.2063, 0.5956], ["Si", "2a", 0.3436, 0.5167, 0.0941]], "relaxed_in": "r²SCAN", "starting_structure": "a calculated one from the Materials Project"}, "ground_state": {"method": "r²SCAN", "program": "dft", "energy_above_hull_meV_per_atom": 42, "magnetic_order": "ferromagnetic"}, "notes_on_the_results": {"notes": ["By Löwdin's projections, Mn's d orbitals hold 6.01 electrons, and dxy + dx²−y² − (dxz + dyz)/2 − dz² is +0.06, with z along the axis of Vzz. These counts move charge from anions to cations, so they compare only between sites with like neighbours, and to about 0.03 electron. A positive imbalance makes Vzz more positive, but uneven p orbitals, which aren't counted, often outweigh it.", "At Cr, Si1 and Si2, a coarser mesh of k-points may change the gradient by up to a quarter, or by 0.04 × 10²¹ V/m² where it is small."]}, "run_times": {"this_property": ["r²SCAN single point with electric field gradients, 2 runs (8 atoms, spin-polarised): 2.5 min (1,936 k-points) and 4.1 min (4,056 k-points) on 16 vCPUs (AMD EPYC).", "r²SCAN single point (8 atoms, 896 k-points, spin-polarised): 84 s on 16 vCPUs (Intel Xeon).", "Together these used 2.1 vCPU-hours."]}}